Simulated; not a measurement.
{"material": "amorphous SiO₂/largely crystalline HfO₂ with an oxide layer of 75% Ag and 25% Mo", "family": "dipole layers between amorphous silica and largely crystalline hafnia", "design": {"dopant": "Mo", "codopant": "Ag", "share": 75}, "added_cations_1e14_per_cm2": {"Ag": 5.44, "Mo": 1.81}, "method": "Learned potentials made this structure. NEP89 quenched the two films, and PET-MAD relaxed them, and then, with every mass set to 25 u, melted the middle of the stack at 5000 K, held it at 3200 K for 4.5 ps, cooled it to 1400 K in 9 ps and then to 100 K, and relaxed it. r²SCAN at 500 eV (PAW, Γ point, dipole correction) then relaxed it for up to 12 steps, towards 0.12 eV/Å. Atoms tagged 0 stayed where the potentials put them, and those tagged 2 moved as one body. The undoped stacks' and crystalline oxides' values were calculated beforehand in the DFT code, with the same PAW files. A threshold shift is the vacuum step of a blank, which is the same stack with a layer of HfO₂, less this stack's.", "check_against_measurements": "This method missed its check: for six elements, differences between mean shifts were 0.32 V off, where 0.25 was allowed and predicting no change gives 0.44. That supports a large change's direction, and not its size. The other quantities are unchecked. No measured shift was compared for Ag. No measured shift was compared for Mo.", "limits": "There is no silicon channel, gate metal or fixed charge, and the layer was put at the interface by hand. The potentials have no explicit long-range electrostatics. PET-MAD's energies favour large dipoles more than r²SCAN's do, so it probably exaggerates differences between layers. The slab's free faces can set its gap. The melt's height is fixed by an assumed volume for each oxide, which the added thickness mostly repeats.", "note": "This is one small glass. Its step scatters from glass to glass by 0.6 to 1.2 V, depending on the layer, so only the mean of many is a prediction. A state's shares are as the DFT code divides it among the atoms, and another division would give other shares.", "zero_of_the_shifts": "The blank only adds HfO₂ to HfO₂, which should shift nothing, yet its vacuum step lies 0.26 ± 0.05 V from that of the stack with no layer, for an unknown cause. So the zero of these shifts is unsure by about that much, and those from the blank were mostly more negative than the measured ones.", "threshold_shift_of_all_cells_V": {"mean": -0.892, "standard_error": 0.084, "cells": 124, "mean_from_the_stack_with_no_layer": -0.617}, "r2SCAN": {"vacuum_step_hafnia_less_silica_eV": -0.004, "slab_gap_eV": 2.212, "highest_filled_state_shares": {"Si": 0.01, "O": 0.49, "Hf": 0.03, "Ag": 0.48, "Mo": 0.0}, "lowest_empty_state_shares": {"Si": 0.02, "O": 0.37, "Hf": 0.04, "Ag": 0.17, "Mo": 0.41}, "threshold_shift_V": -1.623, "largest_force_left_eV_per_angstrom": 0.104, "dopants": {"Ag": {"effective_coordination_number": 3.46, "oxygen_bond_angstrom": 2.347, "share_of_its_oxygens_on_Si": 0.5, "share_of_its_oxygens_on_Hf": 0.44}, "Mo": {"effective_coordination_number": 4.13, "oxygen_bond_angstrom": 1.789, "share_of_its_oxygens_on_Si": 0.33, "share_of_its_oxygens_on_Hf": 0.44}}, "Si_O_Si_bridges": 44, "oxygens_on_one_Si": 8, "O_O_bonds": 0}, "structure_from_the_learned_potentials": {"cell_angstrom": [10.5, 10.5, 29.0], "elements": "Si Si O O Si O O Si O Si Si Si O O O O Si Si O O O O Si O O O O O Si O Si O O O O O Si O Si O Si O O O O O O O O O Si O Si Si Si Si O Si O O O O O Si Si O O O O O O Si O O O O O O Hf O O O O O Hf O O Hf O Hf O O Hf O O O Hf Hf O Hf Hf O O Hf O O O O Hf Hf O Hf Hf Hf O O O O Hf O O O O O O O Hf O Hf Hf O O Hf O O O O Hf Hf Hf O Hf O O Ag O O O Mo O Mo O O Ag Ag Ag O O Ag O Ag", "tags": "10011110111001011101001010100101101010011100011111101000111000010011101011221221211222222111112112122221121222212121111222111111212221212121112211111111111111111", "positions_angstrom": [[8.54, 3.773, 14.117], [10.06, 7.42, 6.321], [2.42, 7.739, 7.459], [3.678, 8.118, 9.779], [2.217, 0.904, 12.105], [0.598, 3.617, 9.314], [6.362, 5.668, 10.342], [6.4, 3.985, 6.867], [5.526, 10.283, 10.694], [5.934, 5.118, 14.19], [8.091, 2.381, 11.49], [7.18, 6.887, 6.014], [9.618, 8.591, 7.372], [5.755, 4.115, 15.514], [2.889, 2.609, 8.383], [0.724, 9.483, 9.939], [10.206, 4.172, 10.488], [7.421, 4.592, 9.661], [6.654, 5.325, 5.924], [8.935, 5.098, 9.994], [2.307, 5.9, 5.663], [6.117, 7.909, 5.284], [5.0, 5.08, 11.191], [0.992, 3.598, 6.857], [4.298, 4.151, 10.03], [8.722, 7.001, 5.455], [9.704, 8.523, 11.938], [6.251, 1.048, 8.431], [8.091, 9.01, 7.737], [10.055, 4.139, 13.636], [3.432, 8.661, 8.309], [2.15, 1.082, 10.495], [1.681, 2.175, 12.92], [0.709, 1.144, 8.304], [7.102, 3.293, 10.576], [4.889, 4.062, 7.437], [0.708, 5.14, 13.05], [2.571, 5.163, 8.138], [4.986, 8.916, 5.909], [1.795, 7.746, 11.587], [1.59, 0.172, 9.269], [1.283, 10.124, 12.463], [0.806, 8.001, 5.417], [0.138, 6.085, 7.081], [6.625, 2.439, 6.286], [7.915, 2.582, 13.106], [7.801, 0.923, 10.864], [8.689, 3.31, 15.642], [0.563, 5.131, 11.448], [0.35, 6.599, 13.695], [3.382, 7.702, 11.305], [2.778, 10.134, 8.302], [0.669, 8.943, 11.504], [1.266, 2.675, 8.192], [3.678, 4.028, 8.503], [6.469, 0.862, 6.806], [3.939, 6.228, 11.506], [4.956, 10.123, 12.241], [7.585, 5.083, 13.936], [7.447, 4.266, 8.066], [7.717, 10.283, 6.75], [4.834, 8.659, 7.515], [3.55, 8.438, 5.222], [6.776, 0.229, 9.781], [1.484, 5.181, 6.912], [7.299, 7.582, 7.5], [5.406, 4.514, 12.679], [7.682, 9.46, 9.246], [9.603, 2.844, 11.191], [5.354, 0.035, 5.881], [4.221, 8.677, 12.282], [2.321, 7.546, 5.844], [2.516, 9.632, 18.117], [1.577, 4.269, 15.984], [3.624, 4.269, 23.727], [6.07, 7.763, 23.774], [7.71, 0.791, 20.04], [6.39, 6.011, 21.962], [7.506, 0.763, 22.242], [5.111, 6.158, 17.756], [3.669, 6.008, 21.766], [10.491, 9.588, 18.162], [2.452, 7.875, 20.095], [8.923, 9.511, 21.765], [7.507, 4.262, 22.248], [8.877, 7.763, 23.723], [3.623, 0.764, 23.717], [2.258, 7.76, 22.244], [6.065, 0.759, 23.767], [10.317, 3.637, 16.811], [5.212, 9.467, 17.761], [0.686, 2.015, 15.443], [9.088, 9.478, 19.603], [0.993, 7.918, 16.23], [8.871, 0.765, 23.719], [7.642, 9.503, 18.184], [1.318, 7.928, 18.361], [10.171, 6.011, 23.351], [10.173, 7.468, 19.432], [2.258, 4.262, 22.248], [4.923, 9.509, 23.346], [6.388, 2.513, 21.96], [1.143, 9.512, 21.964], [6.121, 4.191, 17.623], [6.061, 10.297, 13.395], [6.069, 4.258, 23.778], [2.41, 6.281, 18.04], [8.917, 2.516, 21.766], [4.92, 6.01, 23.354], [2.255, 0.763, 22.247], [3.668, 2.519, 21.768], [8.879, 5.863, 19.6], [7.51, 7.761, 22.248], [3.711, 2.566, 19.516], [1.139, 6.01, 21.957], [10.205, 0.775, 20.074], [4.989, 4.227, 19.308], [7.705, 7.723, 20.072], [8.981, 2.519, 19.595], [8.875, 4.269, 23.724], [3.671, 9.509, 21.762], [1.138, 2.512, 21.957], [2.498, 0.716, 20.168], [4.975, 7.747, 19.805], [2.618, 4.26, 20.13], [10.127, 1.987, 17.91], [1.111, 0.747, 18.63], [3.784, 0.723, 12.501], [10.17, 9.51, 23.353], [3.734, 5.926, 19.498], [0.82, 7.759, 23.774], [0.814, 0.763, 23.776], [4.92, 2.512, 23.353], [5.002, 0.742, 19.786], [0.818, 4.259, 23.774], [9.949, 4.353, 18.73], [3.627, 7.762, 23.716], [3.871, 9.512, 19.647], [10.169, 2.512, 23.351], [6.408, 7.703, 18.435], [5.117, 2.284, 17.706], [6.433, 0.786, 18.422], [6.394, 9.51, 21.954], [8.917, 6.013, 21.766], [3.776, 0.597, 16.644], [2.384, 2.232, 18.092], [2.132, 4.606, 13.556], [8.835, 8.163, 15.156], [10.185, 7.128, 15.342], [7.501, 2.614, 18.169], [1.949, 2.951, 14.66], [9.737, 5.746, 16.314], [7.868, 4.206, 20.227], [8.001, 9.384, 13.001], [8.159, 7.365, 10.898], [3.384, 5.926, 15.932], [3.469, 2.245, 15.082], [5.262, 6.526, 14.506], [5.732, 1.792, 14.514], [7.535, 5.918, 18.104], [5.215, 8.32, 15.729]]}, "structure_after_r2SCAN": {"cell_angstrom": [10.5, 10.5, 29.0], "elements": "Si Si O O Si O O Si O Si Si Si O O O O Si Si O O O O Si O O O O O Si O Si O O O O O Si O Si O Si O O O O O O O O O Si O Si Si Si Si O Si O O O O O Si Si O O O O O O Si O O O O O O Hf O O O O O Hf O O Hf O Hf O O Hf O O O Hf Hf O Hf Hf O O Hf O O O O Hf Hf O Hf Hf Hf O O O O Hf O O O O O O O Hf O Hf Hf O O Hf O O O O Hf Hf Hf O Hf O O Ag O O O Mo O Mo O O Ag Ag Ag O O Ag O Ag", "tags": "10011110111001011101001010100101101010011100011111101000111000010011101011221221211222222111112112122221121222212121111222111111212221212121112211111111111111111", "positions_angstrom": [[8.505, 3.714, 14.025], [10.06, 7.42, 6.321], [2.42, 7.739, 7.459], [3.66, 8.113, 9.777], [2.206, 0.929, 12.043], [0.578, 3.63, 9.271], [6.335, 5.676, 10.313], [6.4, 3.985, 6.867], [5.496, 10.261, 10.671], [5.915, 5.018, 14.058], [8.066, 2.351, 11.434], [7.18, 6.887, 6.014], [9.618, 8.591, 7.372], [5.702, 3.971, 15.316], [2.889, 2.609, 8.383], [0.718, 9.47, 9.911], [10.173, 4.156, 10.442], [7.399, 4.593, 9.659], [6.654, 5.325, 5.924], [8.907, 5.106, 9.99], [2.307, 5.9, 5.663], [6.117, 7.909, 5.284], [4.968, 5.076, 11.153], [0.992, 3.598, 6.857], [4.282, 4.138, 10.01], [8.722, 7.001, 5.455], [9.665, 8.582, 11.882], [6.251, 1.048, 8.431], [8.091, 9.01, 7.737], [10.03, 4.058, 13.549], [3.432, 8.661, 8.309], [2.178, 1.067, 10.437], [1.672, 2.274, 12.713], [0.709, 1.144, 8.304], [7.075, 3.28, 10.54], [4.889, 4.062, 7.437], [0.656, 5.103, 12.982], [2.571, 5.163, 8.138], [4.986, 8.916, 5.909], [1.772, 7.771, 11.6], [1.58, 0.158, 9.249], [1.246, 10.174, 12.421], [0.806, 8.001, 5.417], [0.138, 6.085, 7.081], [6.625, 2.439, 6.286], [7.896, 2.516, 13.039], [7.782, 0.896, 10.823], [8.61, 3.266, 15.548], [0.568, 5.084, 11.38], [0.126, 6.551, 13.506], [3.356, 7.7, 11.306], [2.778, 10.134, 8.302], [0.646, 8.966, 11.486], [1.266, 2.675, 8.192], [3.678, 4.028, 8.503], [6.469, 0.862, 6.806], [3.906, 6.217, 11.481], [4.934, 10.114, 12.22], [7.567, 5.027, 13.797], [7.447, 4.266, 8.066], [7.717, 10.283, 6.75], [4.834, 8.659, 7.515], [3.55, 8.438, 5.222], [6.75, 0.2, 9.77], [1.484, 5.181, 6.912], [7.299, 7.582, 7.5], [5.371, 4.414, 12.577], [7.662, 9.439, 9.236], [9.57, 2.814, 11.103], [5.354, 0.035, 5.881], [4.214, 8.659, 12.28], [2.321, 7.546, 5.844], [2.297, 9.334, 17.81], [1.517, 4.122, 15.882], [3.392, 3.947, 23.396], [5.838, 7.441, 23.444], [7.49, 0.466, 19.714], [6.158, 5.69, 21.631], [7.274, 0.442, 21.911], [4.883, 5.835, 17.498], [3.437, 5.686, 21.435], [10.252, 9.286, 17.838], [2.225, 7.577, 19.777], [8.691, 9.189, 21.434], [7.275, 3.941, 21.917], [8.645, 7.442, 23.392], [3.391, 0.442, 23.386], [2.026, 7.439, 21.913], [5.833, 0.437, 23.436], [10.271, 3.445, 16.675], [4.97, 9.194, 17.488], [0.576, 1.897, 15.182], [8.853, 9.166, 19.278], [0.927, 7.842, 15.907], [8.639, 0.444, 23.388], [7.406, 9.185, 17.862], [1.106, 7.635, 18.071], [9.939, 5.689, 23.02], [9.947, 7.181, 19.131], [2.026, 3.941, 21.918], [4.691, 9.187, 23.015], [6.156, 2.192, 21.629], [0.911, 9.19, 21.633], [5.968, 3.916, 17.441], [6.036, 10.306, 13.368], [5.837, 3.936, 23.447], [2.18, 6.001, 17.736], [8.685, 2.195, 21.435], [4.688, 5.688, 23.023], [2.023, 0.441, 21.916], [3.436, 2.197, 21.437], [8.662, 5.575, 19.308], [7.278, 7.439, 21.917], [3.484, 2.257, 19.185], [0.907, 5.689, 21.626], [9.98, 0.458, 19.756], [4.771, 3.916, 19.059], [7.475, 7.409, 19.748], [8.761, 2.201, 19.286], [8.643, 3.947, 23.393], [3.439, 9.187, 21.431], [0.906, 2.19, 21.626], [2.27, 0.416, 19.835], [4.748, 7.457, 19.498], [2.379, 3.946, 19.786], [9.933, 1.723, 17.61], [0.878, 0.436, 18.309], [3.756, 0.704, 12.46], [9.938, 9.189, 23.022], [3.499, 5.614, 19.195], [0.588, 7.437, 23.443], [0.582, 0.441, 23.445], [4.688, 2.19, 23.022], [4.782, 0.45, 19.479], [0.586, 3.937, 23.443], [9.804, 4.063, 18.554], [3.395, 7.44, 23.385], [3.649, 9.224, 19.336], [9.937, 2.19, 23.02], [6.17, 7.392, 18.133], [4.905, 2.002, 17.4], [6.206, 0.482, 18.113], [6.162, 9.188, 21.623], [8.685, 5.692, 21.435], [3.538, 0.289, 16.275], [2.154, 1.927, 17.753], [2.084, 4.655, 13.535], [8.662, 8.078, 15.063], [10.033, 7.05, 15.182], [7.304, 2.275, 17.858], [1.871, 2.884, 14.532], [9.725, 5.669, 16.222], [7.61, 3.899, 19.87], [7.975, 9.379, 13.057], [8.093, 7.331, 11.045], [3.265, 5.853, 15.635], [3.367, 2.115, 14.914], [5.277, 6.449, 14.307], [5.695, 1.687, 14.602], [7.334, 5.623, 17.789], [5.034, 8.195, 15.488]]}, "run_times": ["melt and quench of 2 cells with the learned potential PET-MAD, 64 runs (161 atoms): 1,907 to 6,423 s each on 4 vCPUs (AMD EPYC, Intel Xeon).", "r²SCAN relaxation, 124 runs (161 atoms): 119 to 1,151 s each on 16 vCPUs (AMD EPYC, Intel Xeon).", "HSE06 single point, 4 runs (161 atoms): 482 to 932 s each on 16 vCPUs (AMD EPYC, Intel Xeon)."]}